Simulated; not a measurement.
{"film": "TiN", "face": "TiN(100)", "precursor": "TiF4", "co_reactants": ["NH3", "H2"], "about": "A calculated cycle of thermal atomic layer deposition (ALD), in growth on one face of the film itself, so it says nothing of nucleation on another material. Its values are calculated, and use a measurement only where they say so. The precursor and the process may never have been tried, and volatility wasn't calculated. * marks an adsorbed species, (g) a gas and (s) a solid. Formulas show which atoms are joined, and no multiple bonds.", "caveat": "In rev-vdW-DF2's tests of this slab with Cl, CO and an adatom, a finer k-mesh than the energies' moved an energy of adsorption by up to 0.03 eV (1.4%), a wider cell (where the site was the same) by 0.010 eV (0.5%), and more held layers by 0.12 eV (6.2%), where the percentages are of those energies' mean size. Its low work function can bring the program's warning of density in the vacuum, but 7.5 Å more vacuum moved the energies of NH₃, NH₂ and Br by under 0.001 eV (0.1% of their binding). Vibrations are taken on a rigid slab, so by the reduced mass the stretch of a bond to one of its N, other than H's, can be a quarter or more too low.", "series": ["Thermal ALD on TiN(100) with NH3 and then H2, in which the metal's precursor changes", "Thermal ALD on TiN(100) from TiF4, in which the co-reactant changes", "Thermal ALD from TiF4 and NH3 and then H2, in which the film or its face changes"], "conditions": "TiF4 at 10 Pa for 2 s, then NH3 at 100 Pa for 10 s, then H2 at 100 Pa for 10 s, each followed by 5 s in vacuum.", "method": {"slab": "The slab was cut from the crystal at rev-vdW-DF2's lattice (a = 4.230 Å), and is 6.4 Å thick, with its lowest 50% of atoms held and N and Ti outermost. In rev-vdW-DF2 it had the lowest surface energy of 6 endings with the film's own formula, of 6 low-index faces that aren't polar, each in its smallest cell.", "dft": "Plane-wave PAW DFT in our DFT code. Each adsorbed fragment and each step was calculated alone on a slab about 11 to 14 Å wide. Learned potentials proposed poses and paths, and rev-vdW-DF2 gave the structures and the adsorbates' harmonic vibrations. r²SCAN+rVV10, optB88-vdW and RPBE are single points on those. optB88-vdW is close kin to rev-vdW-DF2, so their agreement shows little. RPBE has no dispersion, and can leave a molecule unbound on those structures, which acts as a false barrier to its landing, so its kinetics means little for bulky precursors.", "network": "The steps were listed by rule: the loss of each ligand, the scissions of small fragments, chosen transfers of H and of ligands, and the ways to volatile products. A step outside that list may be faster. A metal complex or silane that any of our cycles doses is taken only in the pose in which it lands, even where a step makes it on the face. Some have a form that is lower by 0.2 to about 2 eV, so such a step can be far too slow. On a nitride the metal can also take one NH3, or a fragment of it, which may have fewer H as ligands leave. It keeps that while its other ligands leave in one assumed order. The metal and its N then join a nitride as at a kink, bare or with one adsorbed O, or in the further run with one halogen, and nitrides can grow in every run. No N bridges two adsorbed metal atoms, and the slab's own N can be bonded to, but leaves only by way of the solid. An amine or a hydrazine gives the metal N only by breaking on the face. For crowding, species with only N, H and the metal count as a co-reactant's, whichever reactant brought their N.", "rates": "Harmonic transition-state theory, on the adsorbates' own modes less a saddle's lowest, with those under 50 cm⁻¹ raised to that, and ideal gases with their full entropy. There's no tunnelling, and equivalent paths count once. Diffusion and a molecule's landing in its adsorbed state are assumed to have no barrier. An atom joins or leaves a solid, with no barrier, as a bare adatom. On a flat face a lone one usually lies well above the solid, so the last ligand may leave more easily at a real step or island. A metal atom can also do so with one of the face's O, as at a kink, and in a further run with one halogen. Either can give etching, which may or may not be real. Where DFT's layers of a compound film's own elements, or of Al or Zn, gather into islands, atoms also pass straight between those and the solids, which can speed etching as well as growth, though a step's values are a lone adatom's. Other atoms first have to leave theirs.", "simulation": "Our own mean-field rate equations, with 15 sites a nm² and nothing fitted to measurements, ran from the clean face for up to 100 cycles. Residues can go on building up for thousands, so even a growth that isn't marked as still changing may later fall, or stop. By-products never return, one with a metal, Si or B but no C or H leaves no faster than its vapour pressure in that functional allows (where it isn't also a reactant, and the calculated solids and 100 Pa of O2 can make it up; RPBE's is often many powers of ten above the others', and can give false etching), and the face keeps its structure. In a cycle, residues stay on top and block the face, and a solid that their chemical potentials favour is only noted. The precursor was also run by itself, on the steps that all its cycles on this face share, and once more with its metal's carbides, nitrides, oxides and phosphides free to grow and one atomic layer of the film within reach. Any carbon of its own can also become graphite, with no barrier, in a third such run, and in no other. In those three its own O, and its N except on a nitride, are crowded as its other fragments are. No other solid has a surface of its own, so the model can miss the growth of an oxide that ends a real window. The cycles ended sooner only where they repeated exactly, or were very slow to integrate. Any others are marked as still changing if their deposit varied by over 5% plus 0.005 atoms a nm² in the last 30, unless they swing. A swing's mean can depend on the time steps. The metal and each calculated compound of the film's two elements can grow, with no barrier to nucleation or to mixing, though a bare metal atom reaches a compound only through its pure solid, and one atomic layer of the earlier film can react in each cycle, or in the whole of a reactant's run by itself. Many windows rest on that depth. Bare foreign adatoms that are under 1e-20 a site name no solid, unless the face also holds islands of them, or bare carbon chains.", "crowding": "A fragment's binding weakens as in DFT's layers of it, or of one with the same two or more atoms other than H, and steeply beyond the densest, which a small cell can make too sharp for a large ligand. Any other, and NH3, is raised by the layer's spreading pressure times its van der Waals footprint, and if it's volatile by at most its binding. Any attraction in DFT's layers is left out, unless single atoms gather into islands. A gas with a calculated vapour pressure counts as volatile above 1e-4 Pa, a sharp switch that can itself start or stop the growth. Only this cycle's own layers lend their curves, so another cycle on this face may crowd the same fragment differently. A molecule that may lie on top of the layer takes almost no room, so one that evaporates slowly can pile up past a layer. A metal complex's saddle is raised as its reactants are, and any other by the mean of its two sides. There are no hydrogen bonds between unlike species, so NH3 and H2O are hindered too much. In 5678 of our rev-vdW-DF2 calculations of a fragment or a saddle in a layer of another, made after this rule was chosen, the mean rise was 0.52 eV, and 0.80 eV by this rule, whose mean error was 0.50 eV (77% of the rises' mean size). 40% of those layers were of O, CO, Cl or F, and 75% on pure metals. A full layer can jam, since a step's products need their whole size in it, which can give a false lack of growth. Growth can be very sensitive to those sizes: making one residue 7% smaller cut one cycle's a hundredfold, and giving fragments that differ only in H their own sizes, in place of one, moved some onsets by over 200 K, in several functionals alike. The model also assumes that H crowds only H, that bare metal atoms crowd only each other, that a co-reactant's own O, N, halogen, Si, B, Al or Zn species crowd only each other (but for O beside a halide or oxide precursor), and that all the rest crowd each other. In DFT's layers those groups do crowd each other. The assumption stands in for a real layer's defects and for reactions on top of it, so the groups' amounts can add up to more than a real face holds. One further run has a single group."}, "checks_against_measurements": ["This model missed our pass mark against published processes (70% of each outcome right, and temperatures within 50 K, better than guessing their median and 75% in order). So did an earlier version, whose cases guided its changes. It ran at its own doses, on flat faces, and is fitted to no case, but wasn't built blind to any. Growth counted, self-limited or not, at any temperature that the paper tried, unless one foreign solid stayed favoured. The figures are rev-vdW-DF2's. Its new cases are too few for a pass. Of 6 processes that grew the metal, it grew it in 3, but all of those are just old cases with one more dose. In 6 that grew an oxide or a nitride, it grew no metal, but nothing else either. For 7 precursors, its temperatures of decomposition were a mean 219 K from the published ones (42% of the absolute temperature; +162 K with its sign), or 120 K (23%; +40 K) if their carbon can become graphite, against 85 K for guessing their median. Many of the published ones are only upper bounds, and one is disputed. On the old cases, which are no test of the changes, it grew the metal in 19 of the 24 that did (RPBE in 4, and rev-vdW-DF2 in 2 if every adsorbate crowds every other), and wrongly in 3 of the 11 that didn't. It was off by 78 K (16%; +58 K) in 18 lowest reported temperatures of growth, against 47 K for guessing, and by 267 K (50%; +255 K) in 8 of decomposition, or 126 K (24%; +37 K) with graphite, against 86 K. Temperatures outside 50 to 650 °C count as those ends, and without graphite 9 of the 15 precursors didn't decompose below 650 °C. Most of the processes that grew the metal burn the ligands of Ru, Rh or Ir, and none confirms the model's growth from a chloride, or of a silicide or an aluminide.", "The model also missed our pass mark on published processes for Co, Cu, Ni, Pt, W and four nitrides, with no silicide or aluminide among them. They were listed beforehand, but the model was then changed after runs on closely related cycles, and a few weren't calculated. In rev-vdW-DF2 it grew the metal in 13 of 15 that did (7 if every adsorbate crowds every other, and 4 in RPBE), though two of those were only a Cu precursor's own decomposition. The count stayed at 13 until more of nitrogen's steps were added, which made it 14, but that came after these results had been seen, so the gain is no test. It grew the metal in just 2 of 12 more that had been set aside as poorer tests. It grew a conducting nitride in 2 of 10 that did, and only from 450 °C. Of 28 that gave an oxide, another nitride or nothing, it wrongly grew the conductor in 11 (4 with that crowding), and nothing in 14. With O₂ or O₃ as the only co-reactant, all 12 processes of Co, Cu, Ni and W really gave oxides, but it gave the metal in 7. It was off by a mean 122 K (23% of the absolute temperature; +89 K with its sign) in 11 lowest reported temperatures of growth, most of all on the nitrides, against 79 K for guessing their median. In 11 temperatures of decomposition, many only bounds and none on Cu or Ni, it was off by 264 K (51%; +264 K), or 135 K (26%; +84 K) with graphite, against 66 K. Those figures count as 650 °C the 2 that didn't grow below that, and the 7 that didn't decompose (1 with graphite).", "Against the tabulated enthalpies of 26 whole reactions of 12 precursors (halides, carbonyls and RuO₄), for each molecule of precursor, the mean absolute error was 1.57 eV (47% of the mean size) in rev-vdW-DF2, 1.59 (47%) in r²SCAN+rVV10, 1.94 (57%) in optB88-vdW and 1.76 (52%) in RPBE. Every one was too far uphill in every method, so the methods' spread doesn't show this error. VASP repeated three of them in all but RPBE, and was a further 0.05 to 0.36 eV uphill (2% to 13% of the error). In rev-vdW-DF2, 93 differences between them of over 0.3 eV (5.1 on average) were 15% off, and 95% had the right sign. So rev-vdW-DF2 missed our pass mark (0.5 eV and 15%). For 3 that burn two precursors' ligands, the mean absolute error was 5.53 eV (8.9% of the mean size) in rev-vdW-DF2, 4.46 (7.1%) in r²SCAN+rVV10, 5.67 (9.1%) in optB88-vdW and 4.88 (7.8%) in RPBE. So rev-vdW-DF2 missed our pass mark (the same).", "Against 15 barriers of small molecules on Ru, Rh, Ir and NiAl, derived from measurements (three are those of functionals that match molecular beams, one of them RPBE), the mean absolute error was 0.41 eV (46% of the mean size) in rev-vdW-DF2, 0.50 (55%) in r²SCAN+rVV10, 0.35 (39%) in optB88-vdW and 0.16 (18%) in RPBE. On average rev-vdW-DF2 put the 7 from the gas 0.56 eV (77%) too low, the 5 splittings on the surface 0.29 eV (31%) too low and the 3 recombinations 0.28 eV (22%) too high. In rev-vdW-DF2, 29 differences between them of over 0.2 eV (0.87 on average) were 58% off, and 86% had the right sign. So rev-vdW-DF2 missed our pass mark (0.2 eV and 25%, with differences under 50% off and 85% right in sign). RPBE met it. Trends between faces are barely tested. No measured case had a halogen, a precursor or a large ligand, or was on Mo or a silicide.", "Against 9 binding energies of H, O and small molecules on Ru, Rh and Ir, derived from measurements, the mean absolute error was 0.33 eV (29% of the mean size) in rev-vdW-DF2, 0.49 (43%) in r²SCAN+rVV10, 0.33 (29%) in optB88-vdW and 0.29 (25%) in RPBE. In rev-vdW-DF2, all of them were too strong. RPBE's error is mostly that of NH₃ and two alkanes, which it binds too weakly or not at all. In rev-vdW-DF2, 7 differences between them of over 0.2 eV (0.61 on average) were 25% off, and 100% had the right sign. So rev-vdW-DF2 missed our pass mark (0.2 eV and 25%, with differences under 50% off and 85% right in sign). Trends between faces are barely tested. No measured case had a halogen, a precursor or a large ligand, or was on Mo or a compound."], "this_network": {"fragments": 59, "steps": {"with a saddle": 117, "with no saddle on their lowest proposed path": 4, "with an estimated top": 7, "dropped, since a fragment of theirs falls apart by itself": 3}, "layers": 7}, "how_steps_are_given": "Each functional's list is the reaction energy and the barrier (electronic, in eV), and log10 of the rate constant per second at 200, 300 and 400 °C. All are for the bare face, and count from reactants that lie apart, so crowding changes them. A rate is the constant times each reactant's coverage, and a landing's is for one site at its dose's pressure. The bonds and the prefactor are rev-vdW-DF2's, and the prefactor goes with the electronic barrier at 300 °C. The lists of fastest steps rank only scissions, chosen transfers and desorption, and not additions or most other reverse steps, which may be faster.", "cycle": {"simulation": "rev-vdW-DF2's at 400 °C", "outcome": "no growth of TiN", "route": "A closed route for one unit of film, which doesn't run at any useful rate. It's pieced together from the commonest steps in any of that simulation's cycles, with a preference for taking up a co-reactant and for ordinary by-products.", "net": {"reaction": "TiF4(g) + 1/2 H2(g) + NH3(g) → TiN(s) + 4 HF(g)", "electronic energy, and free energy at 200, 300 and 400 °C with each gas at 1 bar, in eV": {"rev-vdW-DF2": [2.73, 1.85, 1.68, 1.5], "r²SCAN+rVV10": [2.87, 2.0, 1.83, 1.65], "optB88-vdW": [2.89, 2.02, 1.85, 1.67], "RPBE": [3.46, 2.58, 2.41, 2.24]}, "agreement": "The functionals agree on the sign at 300 °C, where they differ by up to 0.73 eV, or 38% of its mean size."}, "doses": [{"dose": "TiF4", "sum": "TiF4(g) → TiF4*", "steps": [{"step": "TiF4(g) → TiF4*", "rev-vdW-DF2": [-3.03, 0.0, 3.9, 3.8, 3.8], "r²SCAN+rVV10": [-3.67, 0.0, 3.9, 3.8, 3.8], "optB88-vdW": [-3.25, 0.0, 3.9, 3.8, 3.8], "RPBE": [-1.63, 0.0, 3.9, 3.8, 3.8]}]}, {"dose": "NH3", "sum": "TiF4* + TiNF3* + NH3(g) → 2 TiNF2* + 3 HF(g)", "steps": [{"step": "TiNF3* → TiNF2* + F*", "rev-vdW-DF2": [0.61, 1.4, -1.7, 0.9, 2.7], "r²SCAN+rVV10": [0.73, 1.55, -3.3, -0.4, 1.6], "optB88-vdW": [0.62, 1.41, -1.8, 0.8, 2.7], "RPBE": [0.41, 1.33, -0.9, 1.5, 3.3], "bonds_at_the_saddle": "Ti–F 3.59 Å", "log10_prefactor": 13.2}, {"step": "NH3(g) → NH3*", "rev-vdW-DF2": [-0.86, 0.0, 5.3, 5.2, 5.2], "r²SCAN+rVV10": [-0.93, 0.0, 5.3, 5.2, 5.2], "optB88-vdW": [-0.89, 0.0, 5.3, 5.2, 5.2], "RPBE": [-0.37, 0.0, 5.3, 5.2, 5.2]}, {"step": "NH3* → NH2* + H*", "rev-vdW-DF2": [0.78, 1.06, 2.4, 4.1, 5.2], "r²SCAN+rVV10": [0.55, 1.03, 2.7, 4.3, 5.4], "optB88-vdW": [0.64, 1.08, 2.1, 3.8, 5.0], "RPBE": [0.67, 1.1, 1.9, 3.7, 4.9], "bonds_at_the_saddle": "N–H 1.51 Å", "log10_prefactor": 13.3}, {"step": "TiF4* + NH2* → Ti(NH2)F4*", "rev-vdW-DF2": [-0.5, 0.74, 4.4, 5.8, 6.8], "r²SCAN+rVV10": [-0.53, 0.83, 3.4, 5.0, 6.1], "optB88-vdW": [-0.46, 0.78, 4.0, 5.4, 6.5], "RPBE": [-0.49, 0.74, 4.3, 5.7, 6.7], "bonds_at_the_saddle": "Ti–N 3.01 Å", "log10_prefactor": 12.3}, {"step": "Ti(NH2)F4* → Ti(NH)F4* + H*", "rev-vdW-DF2": [0.85, 1.28, 0.5, 2.7, 4.2], "r²SCAN+rVV10": [0.69, 1.32, 0.2, 2.4, 3.9], "optB88-vdW": [0.75, 1.34, -0.1, 2.2, 3.7], "RPBE": [0.79, 1.38, -0.5, 1.8, 3.5], "bonds_at_the_saddle": "N–H 1.41 Å", "log10_prefactor": 13.9}, {"step": "Ti(NH)F4* → Ti(NH)F3* + F*", "rev-vdW-DF2": [0.0, 1.2, 0.2, 2.4, 4.0], "r²SCAN+rVV10": [0.0, 1.33, -1.3, 1.2, 3.0], "optB88-vdW": [-0.02, 1.2, 0.1, 2.4, 3.9], "RPBE": [0.04, 1.14, 0.8, 3.0, 4.4], "bonds_at_the_saddle": "Ti–F 3.63 Å", "log10_prefactor": 12.9}, {"step": "Ti(NH)F3* → Ti(NH)F2* + F*", "rev-vdW-DF2": [0.83, 1.61, -3.3, -0.4, 1.8], "r²SCAN+rVV10": [1.0, 1.81, -5.5, -2.1, 0.3], "optB88-vdW": [0.84, 1.62, -3.4, -0.4, 1.7], "RPBE": [0.44, 1.34, -0.5, 2.0, 3.8], "bonds_at_the_saddle": "Ti–F 3.52 Å", "log10_prefactor": 13.8}, {"step": "Ti(NH)F2* → TiNF2* + H*", "rev-vdW-DF2": [0.72, 1.19, 0.3, 2.3, 3.7], "r²SCAN+rVV10": [0.5, 1.16, 0.5, 2.5, 3.9], "optB88-vdW": [0.61, 1.24, -0.2, 1.9, 3.3], "RPBE": [0.84, 1.44, -2.4, 0.1, 1.8], "bonds_at_the_saddle": "N–H 1.37 Å", "log10_prefactor": 12.8}, {"step": "F* + H* → HF(g)", "times": "3", "note": "No minimum was found for HF*, whose pieces stand for it.", "rev-vdW-DF2": [1.38, 1.38, 0.0, 2.7, 4.5], "r²SCAN+rVV10": [1.78, 1.78, -4.1, -0.8, 1.6], "optB88-vdW": [1.58, 1.58, -2.0, 1.0, 3.1], "RPBE": [1.15, 1.15, 2.5, 4.7, 6.3], "log10_prefactor": 14.9}]}, {"dose": "H2", "sum": "2 TiNF2* + 1/2 H2(g) → TiN(s) + TiNF3* + HF(g)", "steps": [{"step": "H2(g) → H2*", "times": "1/2", "rev-vdW-DF2": [-0.12, 0.0, 5.6, 5.6, 5.6], "r²SCAN+rVV10": [-0.17, 0.0, 5.8, 5.7, 5.7], "optB88-vdW": [-0.13, 0.0, 5.7, 5.7, 5.7], "RPBE": [0.07, 0.07, 3.5, 3.9, 4.2]}, {"step": "H2* → 2 H*", "times": "1/2", "rev-vdW-DF2": [0.61, 0.89, 2.6, 4.2, 5.2], "r²SCAN+rVV10": [0.36, 0.85, 3.1, 4.5, 5.5], "optB88-vdW": [0.51, 0.94, 2.0, 3.7, 4.8], "RPBE": [0.54, 0.94, 2.1, 3.7, 4.8], "bonds_at_the_saddle": "H–H 1.19 Å", "log10_prefactor": 11.9}, {"step": "TiNF2* + H* → Ti(NH)F2*", "rev-vdW-DF2": [-0.72, 0.46, 7.8, 8.7, 9.3], "r²SCAN+rVV10": [-0.5, 0.66, 5.7, 7.0, 7.8], "optB88-vdW": [-0.61, 0.63, 6.0, 7.2, 8.1], "RPBE": [-0.84, 0.59, 6.4, 7.6, 8.4], "bonds_at_the_saddle": "N–H 1.37 Å", "log10_prefactor": 12.8}, {"step": "Ti(NH)F2* → Ti(NH)F* + F*", "rev-vdW-DF2": [0.88, 1.75, -5.9, -2.7, -0.4], "r²SCAN+rVV10": [0.77, 1.86, -7.0, -3.6, -1.2], "optB88-vdW": [0.81, 1.75, -5.9, -2.6, -0.4], "RPBE": [0.94, 1.66, -4.9, -1.9, 0.3], "bonds_at_the_saddle": "Ti–F 3.50 Å", "log10_prefactor": 12.8}, {"step": "Ti(NH)F* → TiNF* + H*", "rev-vdW-DF2": [1.06, 1.06, 2.9, 4.6, 5.8], "r²SCAN+rVV10": [0.92, 1.02, 2.9, 4.6, 5.8], "optB88-vdW": [0.94, 1.03, 2.7, 4.4, 5.6], "RPBE": [0.98, 1.03, 2.7, 4.5, 5.7], "bonds_at_the_saddle": "N–H 1.46 Å", "log10_prefactor": 13.9}, {"step": "TiNF2* + F* → TiNF3*", "rev-vdW-DF2": [-0.61, 0.79, 4.0, 5.5, 6.5], "r²SCAN+rVV10": [-0.73, 0.82, 3.7, 5.3, 6.3], "optB88-vdW": [-0.62, 0.79, 4.1, 5.5, 6.6], "RPBE": [-0.41, 0.92, 2.7, 4.4, 5.6], "bonds_at_the_saddle": "Ti–F 3.59 Å", "log10_prefactor": 12.5}, {"step": "TiNF* + H* → TiHNF*", "rev-vdW-DF2": [-1.26, 0.38, 8.5, 9.2, 9.7], "r²SCAN+rVV10": [-1.2, 0.54, 6.7, 7.7, 8.4], "optB88-vdW": [-1.19, 0.52, 6.9, 7.9, 8.6], "RPBE": [-1.19, 0.47, 7.4, 8.3, 9.0], "bonds_at_the_saddle": "Ti–H 2.20 Å", "log10_prefactor": 12.5}, {"step": "TiHNF* → TiHN* + F*", "rev-vdW-DF2": [1.18, 1.91, -7.3, -3.8, -1.3], "r²SCAN+rVV10": [1.24, 2.03, -8.7, -4.9, -2.2], "optB88-vdW": [1.17, 1.89, -7.2, -3.6, -1.2], "RPBE": [1.08, 1.88, -7.0, -3.5, -1.1], "bonds_at_the_saddle": "Ti–F 3.52 Å", "log10_prefactor": 13.0}, {"step": "TiHN* → TiN* + H*", "rev-vdW-DF2": [1.04, 1.39, -0.9, 1.6, 3.4], "r²SCAN+rVV10": [1.02, 1.44, -1.5, 1.1, 3.0], "optB88-vdW": [0.99, 1.38, -0.8, 1.7, 3.4], "RPBE": [0.99, 1.41, -1.1, 1.4, 3.2], "bonds_at_the_saddle": "Ti–H 3.59 Å", "log10_prefactor": 13.8}, {"step": "TiN* → TiN(s), as at a kink, with no saddle by assumption", "reaction_energy_eV": {"rev-vdW-DF2": -4.02, "r²SCAN+rVV10": -4.18, "optB88-vdW": -3.94, "RPBE": -3.71}}, {"step": "F* + H* → HF(g)", "values": "as above"}]}]}, "competing_reactions": {"fastest_steps_of_each_reactant_and_ligand": {"TiF4*": [{"step": "TiF4* → TiF3* + F*", "rev-vdW-DF2": [1.22, 1.99, -7.6, -3.9, -1.3], "r²SCAN+rVV10": [1.34, 2.15, -9.3, -5.3, -2.5], "optB88-vdW": [1.21, 1.98, -7.5, -3.8, -1.2], "RPBE": [0.99, 1.87, -6.3, -2.8, -0.4], "bonds_at_the_saddle": "Ti–F 3.76 Å", "log10_prefactor": 13.6}, {"step": "TiF4* + H* → TiF3* + F* + H*", "note": "No minimum was found for HF*, whose pieces stand for it.", "rev-vdW-DF2": [1.22, 2.13, -10.0, -5.9, -3.0], "r²SCAN+rVV10": [1.34, 2.53, -14.3, -9.4, -6.0], "optB88-vdW": [1.21, 2.28, -11.6, -7.2, -4.1], "RPBE": [0.99, 1.95, -8.1, -4.3, -1.6], "bonds_at_the_saddle": "Ti–F 3.72 Å, F–H 0.99 Å", "log10_prefactor": 12.9}, {"step": "TiF4* → TiF4(g)", "rev-vdW-DF2": [3.03, 3.03, -13.8, -8.3, -4.5], "r²SCAN+rVV10": [3.67, 3.67, -20.6, -13.9, -9.3], "optB88-vdW": [3.25, 3.25, -16.1, -10.2, -6.1], "RPBE": [1.63, 1.63, 1.1, 4.0, 6.0], "log10_prefactor": 18.4}], "NH3*": [{"step": "NH3* + NH* → 2 NH2*", "rev-vdW-DF2": [-0.42, 0.0, 13.0, 13.1, 13.1], "r²SCAN+rVV10": [-0.51, 0.0, 13.0, 13.1, 13.1], "optB88-vdW": [-0.43, 0.0, 13.0, 13.1, 13.1], "RPBE": [-0.42, 0.04, 12.9, 12.7, 12.5], "bonds_at_the_saddle": "N–H 1.29 Å, N–H 1.34 Å", "log10_prefactor": 13.1}, {"step": "NH3* + N* → NH2* + NH*", "rev-vdW-DF2": [-0.68, 0.15, 11.6, 11.6, 11.6], "r²SCAN+rVV10": [-0.97, 0.11, 12.0, 12.0, 11.9], "optB88-vdW": [-0.91, 0.16, 11.4, 11.5, 11.5], "RPBE": [-1.06, 0.24, 10.6, 10.8, 11.0], "bonds_at_the_saddle": "N–H 1.23 Å, N–H 1.40 Å", "log10_prefactor": 12.9}, {"step": "NH3* → NH3(g)", "rev-vdW-DF2": [0.86, 0.86, 7.0, 8.4, 9.3], "r²SCAN+rVV10": [0.93, 0.93, 6.2, 7.7, 8.8], "optB88-vdW": [0.89, 0.89, 6.7, 8.1, 9.1], "RPBE": [0.37, 0.37, 12.2, 12.7, 13.0], "log10_prefactor": 15.9}, {"step": "NH3* → NH2* + H*", "values": "as above"}], "H2*": [{"step": "H2* → H2(g)", "rev-vdW-DF2": [0.12, 0.12, 13.0, 13.1, 13.1], "r²SCAN+rVV10": [0.17, 0.17, 12.6, 12.7, 12.8], "optB88-vdW": [0.13, 0.13, 13.0, 13.1, 13.1], "RPBE": [-0.07, 0.0, 13.0, 13.1, 13.1], "log10_prefactor": 14.1}, {"step": "H2* → 2 H*", "values": "as above"}, {"step": "H2* + F* → F* + 2 H*", "note": "Its top is the highest of several saddles. No minimum was found for HF*, whose pieces stand for it.", "rev-vdW-DF2": [0.61, 1.48, -2.9, -0.3, 1.5], "r²SCAN+rVV10": [0.36, 1.56, -3.7, -1.0, 0.9], "optB88-vdW": [0.51, 1.54, -3.5, -0.8, 1.1], "RPBE": [0.54, 1.5, -3.0, -0.4, 1.4], "bonds_at_the_saddle": "H–H 1.11 Å, H–F 1.15 Å", "log10_prefactor": 12.8}]}, "the_precursor_alone": {"about": "One dose and purge of the precursor on the clean face at 400 °C, in rev-vdW-DF2's simulation.", "gases_given_off_less_taken_up_per_nm2": {"TiF4(g)": -3.5, "TiF3(g)": 0.014}, "left_on_each_nm2": {"TiF4*": 3.5}, "one_of_its_routes": "TiF4(g) → TiF4*", "steps": [{"step": "TiF4(g) → TiF4*", "values": "as above"}]}, "by_thermodynamics": {"about": "Each reactant's most favourable overall reaction by itself or with the film, whatever its rate, among the calculated solids and this network's gases, by rev-vdW-DF2's free energy at 300 °C.", "TiF4": "none", "NH3": {"reaction": "NH3(g) → 3/2 H2(g) + 1/2 N2(g)", "electronic energy, and free energy at 200, 300 and 400 °C with each gas at 1 bar, in eV": {"rev-vdW-DF2": [0.84, -0.01, -0.12, -0.24], "r²SCAN+rVV10": [0.99, 0.14, 0.03, -0.09], "optB88-vdW": [0.77, -0.08, -0.19, -0.31], "RPBE": [0.8, -0.05, -0.16, -0.28]}, "agreement": "The functionals disagree on the sign at 300 °C, where they differ by up to 0.22 eV, or 176% of its mean size."}, "H2": "none"}, "decomposition_in_the_gas": {"method": "Single points in Gaussian bases in our DFT code, on PBE0-D3(BJ) structures, for the single steps that a search with the learned potential OrbMol-v2 found likeliest. Saddles have transition-state theory's rates, and bonds that break without one a ceiling, from rejoining at every collision. The rates are for 10 Pa of the vapour in 100 Pa of N2, and are forward ones alone, so less is lost where the products rejoin. Surfaces, chains and routes of several steps aren't counted, and can be far faster. Against 5 measured rates of silanes' and aluminium alkyls' eliminations at high pressure, the rates were off by a mean factor of 18.1 in ωB97M-V, 19.8 in PBE0-D3(BJ) and 86.0 in r²SCAN-D4. As free-energy barriers, in ωB97M-V, 8 differences between them of over 0.2 eV (0.68 on average) were 29% off, and 100% had the right sign. So ωB97M-V missed our pass mark (tenfold, with differences under 50% off and 85% right in sign). No transition metal's rate was checked, nor the slowing at low pressure. These rates aren't in the simulation.", "TiF4": {"fastest_at_400_°C": "TiF4 → TiF3 + F", "log10 of a ceiling on the calculated channels' forward rate per second at 200, 300 and 400 °C": {"ωB97M-V": [-42.3, -32.2, -25.2], "PBE0-D3(BJ)": [-42.5, -32.3, -25.3], "r²SCAN-D4": [-46.8, -35.9, -28.3], "ωB97M(2)": [-43.5, -33.2, -26.0], "CCSD(T)": [-43.4, -33.1, -26.0]}}, "NH3": {"fastest_at_400_°C": "NH3 → NH2 + H", "log10 of a ceiling on the calculated channels' forward rate per second at 200, 300 and 400 °C": {"ωB97M-V": [-38.2, -29.6, -23.6], "PBE0-D3(BJ)": [-36.8, -28.6, -22.7], "r²SCAN-D4": [-36.3, -28.1, -22.3], "ωB97M(2)": [-38.4, -29.8, -23.8], "CCSD(T)": [-37.9, -29.4, -23.5]}}, "H2": {"fastest_at_400_°C": "H2 → 2 H", "log10 of a ceiling on the calculated channels' forward rate per second at 200, 300 and 400 °C": {"ωB97M-V": [-39.8, -31.6, -25.8], "PBE0-D3(BJ)": [-38.0, -30.1, -24.5], "r²SCAN-D4": [-39.4, -31.3, -25.6], "ωB97M(2)": [-39.8, -31.6, -25.8], "CCSD(T)": [-40.2, -31.9, -26.1]}}}}, "simulated_growth": {"about": "Simulated every 25 °C. Growth is the metal's atoms a nm² in the last cycle, and counts from 0.15. It's unlimited, as in chemical vapour deposition, if it's over 30 or if a dose of the precursor by itself still deposits over a quarter as much after 200 to 1,900 s of it, on the shared steps, which lack any traps or routes that this cycle's add. That deposit may then still be changing, by tenfold or more. What one reactant deposits otherwise is named at about that share, and etching is a net loss of the metal. Such rates assume an endless supply of gas. Self-limited growth needn't be saturated, since the cycle may clear the residues that stop a reactant by itself. A window is where growth is self-limited, the metal's share of the deposit is within 9 at.% of the film's, the precursor doesn't go on depositing with its residues, and no foreign solid is named. One is named only if it's favoured at the end of every dose (in unlimited growth, of the precursor's), among the elements and the incomplete set of compounds, nearly all binary, that were calculated. The face also has to hold over one atom a nm² of each of its foreign elements, even if only in whole ligands, so a solid may be favoured within a window too. Of several, the one that gains most for each of its atoms is named, though another may be more stable. All four functionals put every checked deposition from a halide, a carbonyl or RuO4 too far uphill, by about half of its enthalpy's mean size, so a lack of growth, or etching, may be false even where they agree.", "doubt": "On a nitride the model has only some of the states through which a real cycle may run, and the metal has to lose its halogens and organic ligands before it joins the film. That can decide the outcome, so a lack of growth may be false.", "rev-vdW-DF2": {"outcomes": {"50 to 650 °C": "no growth of TiN"}, "°C": [100, 150, 200, 250, 300, 350, 400], "Ti in a cycle": [0, 0, 0, 0, 0, 0, 0], "N in a cycle": [0, 0, 0, 0, 0, 0, 0], "Ti from the precursor alone": [0, 0, 0, 0, 0, 0, 0], "at_400_°C_where_the_cycles_give_no_growth": {"left_on_each_nm2": {"TiNF3*": 1.5, "Ti(NH)F3*": 1.2, "TiF4*": 0.34, "TiNF2*": 0.25}, "most_limiting_step": "F* + H* → HF(g), in the dose and purge of NH3. Its barrier on the bare face is 1.38 eV. Made ten times faster both ways, it raises the growth a few cycles later from 7.4e-05 to 0.00029, the most of 33 tried that pile up no residue. Over the last 20 of 200 more cycles the mean growth is 0.00034 with that haste, and 7.4e-05 without."}}, "r²SCAN+rVV10": {"outcomes": {"50 to 575 °C": "no growth of TiN", "600 to 650 °C": "self-limited growth"}, "°C": [100, 150, 200, 250, 300, 350, 400], "Ti in a cycle": [0, 0, 0, 0, 0, 0, 0], "N in a cycle": [0, 0, 0, 0, 0, 0, 0], "Ti from the precursor alone": [0, 0, 0, 0, 0, 0, 0], "at_400_°C_where_the_cycles_give_no_growth": {"left_on_each_nm2": {"TiNF3*": 1.9, "Ti(NH)F3*": 0.78, "TiF4*": 0.63}, "most_limiting_step": "NH2* + H* → NH3*, in the dose and purge of H2. Its barrier on the bare face is 0.47 eV. Made ten times faster both ways, it raises the growth a few cycles later from 4.2e-06 to 3.1e-05, the most of 43 tried that pile up no residue. Over the last 20 of 200 more cycles the mean growth is 4.6e-05 with that haste, and 1.1e-05 without."}}, "optB88-vdW": {"outcomes": {"50 to 525 °C": "no growth of TiN", "550 to 575 °C": "self-limited growth", "600 to 650 °C": "no growth of TiN"}, "°C": [100, 150, 200, 250, 300, 350, 400], "Ti in a cycle": [0, 0, 0, 0, 0, 0, 0], "N in a cycle": [0, 0, 0, 0, 0, 0, 0], "Ti from the precursor alone": [0, 0, 0, 0, 0, 0, 0], "at_400_°C_where_the_cycles_give_no_growth": {"left_on_each_nm2": {"TiNF3*": 2.6, "Ti(NH)F3*": 0.46, "TiF4*": 0.27}, "most_limiting_step": "F* + H* → HF(g), in the dose and purge of NH3. Its barrier on the bare face is 1.58 eV. Made ten times faster both ways, it raises the growth a few cycles later from 1.9e-06 to 6.7e-05, the most of 26 tried that pile up no residue. Over the last 20 of 200 more cycles the mean growth is 8.9e-05 with that haste, and 1.9e-06 without."}}, "RPBE": {"outcomes": {"50 to 650 °C": "no growth of TiN"}, "°C": [100, 150, 200, 250, 300, 350, 400], "Ti in a cycle": [0, 0, 0, 0, 0, 0, 0], "N in a cycle": [0, 0, 0, 0, 0, 0, 0], "Ti from the precursor alone": [0, 0, 0, 0, 0, 0, 0], "at_400_°C_where_the_cycles_give_no_growth": {"left_on_each_nm2": {"TiNF3*": 0.41, "TiNF2*": 0.22, "F*": 0.1}, "most_limiting_step": "None was confirmed. Making H2* → 2 H* ten times faster both ways raises the growth a few cycles later from 3.1e-05 to 0.0011, the most of 2 tried that pile up no residue, but that gain fades. Over the last 20 of 200 more cycles the mean growth is 1.2e-07 with that haste, and 7.6e-05 without. No other step was followed so long."}}, "rev-vdW-DF2, if every adsorbate crowds every other": {"50 to 650 °C": "no growth of TiN"}, "rev-vdW-DF2, if a metal atom can join or leave the film with one halogen, as at a kink": {"50 to 400 °C": "no growth of TiN", "425 to 525 °C": "self-limited growth", "550 to 650 °C": "no growth of TiN"}}, "one_simulated_cycle": {"about": "Cycle 24 of rev-vdW-DF2's simulation at 400 °C, on each nm². Only the largest amounts are given.", "doses": [{"dose": "TiF4", "gases_given_off_less_taken_up": {"NH3(g)": 0.2, "TiF4(g)": -0.2, "TiF3(g)": 0.086, "H2(g)": 0.045}, "left_after_its_purge": {"TiNF3*": 1.8, "TiF4*": 0.65, "Ti(NH)F3*": 0.6, "TiNF2*": 0.37}, "change_in_solids": {}}, {"dose": "NH3", "gases_given_off_less_taken_up": {"H2(g)": 0.35, "NH3(g)": -0.35, "TiF4(g)": 0.1, "HF(g)": 0.081}, "left_after_its_purge": {"TiNF3*": 2.1, "Ti(NH)F3*": 0.85, "TiF4*": 0.2, "TiNF2*": 0.12}, "change_in_solids": {}}, {"dose": "H2", "gases_given_off_less_taken_up": {"H2(g)": -0.43, "NH3(g)": 0.14, "TiF4(g)": 0.0083}, "left_after_its_purge": {"TiNF3*": 1.5, "Ti(NH)F3*": 1.2, "TiF4*": 0.34, "TiNF2*": 0.25, "Ti(NH2)F3*": 0.068}, "change_in_solids": {}}]}, "simulated_window_up_to_400_°C": {"rev-vdW-DF2": "none", "r²SCAN+rVV10": "none", "optB88-vdW": "none", "RPBE": "none", "agreement": "No functional has one.", "rev-vdW-DF2, if every adsorbate crowds every other": "none", "rev-vdW-DF2, if a metal atom can join or leave the film with one halogen, as at a kink": "none"}}